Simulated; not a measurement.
{"series": "Scattering at Cu(110), with adsorbed oxygen", "what_changes": "its amount", "about": "These values are gathered from the members' own records, and the series may have further members that aren't given here. A pair of members is compared in the methods that have both. The methods disagree on it if two put it in opposite orders, each by more than any stated margin, and it's otherwise too close to tell if one is within that margin. Signs are counted likewise. A percentage is null where the mean size is within the margin. Agreement between methods doesn't show that they're right.", "quantities": [{"quantity": "drift_lost", "methods_and_checks": ["Plane-wave PAW DFT in the DFT code gave the probabilities with which the face reflects each Bloch state at the Fermi level of a half-infinite crystal into each other one. Boltzmann's equation then gave what that costs a current along the face, with the crystal's own band velocities and one mean free path for all states. Nothing is fitted. Structures were relaxed in r²SCAN (with rVV10 under a sheet), in cells about 1 nm wide, but for steps and ordered layers. A learned potential first relaxed any defects and roughness, and annealed or melted any cover that was laid at random, which may have ordered. All methods share those structures. Faces and their endings were chosen by their geometry, and not by their energies. drift_lost is 0 for a face that keeps every electron's velocity along it, and 1 for a diffuse one, and it passes 1 where electrons are turned back. One minus it is the specularity that gives a thick film the same resistivity under Fuchs' boundary condition on this crystal's own Fermi surface. That isn't the one that the free-electron formula would fit, nor the share that keeps its wavevector. The added resistivity times the thickness is for one such face on a film that is much thicker than the mean free path, and doesn't depend on that path. Both are means over the current's directions in the face, unless one is named. A point defect's cross-section is the rise in drift_lost over the flat bare face's, times the area for each defect. The atoms are frozen. Left out are roughness on scales beyond the cell, any conduction by surface states or by a covering layer itself, collisions while an electron lingers at the face, and a thin film's own quantised bands. This method missed its lab check. The main method differed from 14 measured rises in resistivity of thin single-crystal films, of 6 elemental metals, by a factor of 1.8 on average (all too low), with a guessed roughness or cover and the other face diffuse. In the one magnet it was over fourfold too low. It differed from 12 measured effects of covering or roughening a face by a factor of 2.0 on average, and on differences between one metal's covers did hardly better than predicting none. Nearly all of those measurements are from one laboratory. No compound has a firm check. Earlier calculations of scattering at faces missed too. For adsorbates in eight small cells, a cutoff of 570 eV, a thicker slab and a denser self-consistent mesh each moved drift_lost by at most 1.5%, four times the summed k-points by at most 3% (but one bare face's by 7%), and a deeper and finer relaxation by at most 6%. Cells 1.5 times as wide moved it by at most 3% for four rough faces and by +13% for an oxidised one, and raised four lone adsorbates' cross-sections by 0 to 23%. A smearing of 0.2 eV can itself change a face's reflections. Quantum wave packets, in tight-binding models fitted to DFT, were run on wide unrelaxed films 4 to 10 nm thick, with a lifetime of 15 fs. Their rise over the bulk's resistivity was the following multiple of this model's for the same finite film: 1.07 to 1.4 for rough Cu(111) and Cu(100), 1.4 to 1.6 for rough Rh(111), 1.6 to 2.4 for rough Mo(100), 0.8 to 0.9 for flat Cu(111), 1.2 to 1.3 for flat Rh(111), and 1.6 to 1.9 for flat Mo(100). On flat Cu(100) they gave a rise of 2 to 4%, where this model gives under 0.5%."], "members": [{"member": "flat and bare", "r²SCAN": 0.11, "PBEsol": 0.112, "LAK": 0.11}, {"member": "one adsorbed O in the cell", "note": "It has one in each 108 Å².", "r²SCAN": 0.395, "PBEsol": 0.395, "LAK": 0.398}, {"member": "about 4 O atoms on each nm², laid at random and annealed", "note": "Its two samples' drift_lost differs by 0.19.", "r²SCAN": 0.626, "PBEsol": 0.625, "LAK": 0.628}, {"member": "about 8 O atoms on each nm², laid at random and annealed", "note": "Its two samples' drift_lost differs by 0.12.", "r²SCAN": 0.423, "PBEsol": 0.425, "LAK": 0.426}, {"member": "about 16 O atoms on each nm², laid at random and annealed", "note": "Of the 17 atoms that were laid on each sample, only 15 and 13 stayed. Its two samples' drift_lost differs by 0.11. Its own record has a further doubt.", "r²SCAN": 0.59, "PBEsol": 0.582, "LAK": 0.595}], "agreement": {"margin": 0.02, "all methods": {"on_each_member's_sign": {"agree": 5, "disagree": 0}, "on_each_pair's_order": {"agree": 10, "disagree": 0}}, "PBEsol against r²SCAN": {"on_each_member's_sign": {"agree": 5, "disagree": 0}, "on_each_pair's_order": {"agree": 10, "disagree": 0}, "mean_difference": -0.001, "mean_absolute_difference_as_percent_of_the_mean_size": 0.6, "mean_absolute_difference_in_changes_between_members_as_percent_of_their_mean_size": 1.9}, "LAK against r²SCAN": {"on_each_member's_sign": {"agree": 5, "disagree": 0}, "on_each_pair's_order": {"agree": 10, "disagree": 0}, "mean_difference": 0.0026, "mean_absolute_difference_as_percent_of_the_mean_size": 0.6, "mean_absolute_difference_in_changes_between_members_as_percent_of_their_mean_size": 0.9}}}]}